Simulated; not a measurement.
{"formula": "C9H6N2OS2", "space_group": "P-1", "property": "orbital make-up of the electronic states", "method": {"name": "r²SCAN+rVV10, with Löwdin's projections of the states", "program": "our DFT code", "known_error": "In our tests on 61 crystals, our DFT code and VASP agreed within 0.05 eV on a centre and 1 point on a share nine times in ten, but another choice of orbitals often changes a share by 10 to 60% of itself, and typically moves a centre by 0.1 eV, or by 0.3 for an early metal's d and 0.7 for a metal's p."}, "notes": ["Our DFT code projects the states on free atoms' orbitals, made orthogonal by Löwdin's method, and our own script averages over energy, so counts and shares are approximate.", "A shell's centre is the mean energy of the middle 80% of its filled states, over all its element's atoms, and its marks are the means around their 10% and 90% points. Its count includes its share of the bonds, so a formally empty shell has one too.", "Energies are from the valence-band top, and states are counted down to −12 eV. A shell may have gaps between its marks, so its centre is a mean and needn't be a level. Weight in a distant band can pull a mark far out, and the centre too.", "The shares of the highest filled and the lowest empty state are means over any states that are degenerate with them. Those within 0.3 eV can differ, since a flatter band nearby can outweigh that state.", "The rest of the states lies in shells that aren't named, such as most elements' outer s, or in no orbital, as between the atoms."], "caution": "Some of these results are doubtful; see the notes after them.", "values": {"filled_shells": {"C 2p": {"electrons_per_atom": 2.6, "centre_eV": -5.37, "lower_mark_eV": -10.2, "upper_mark_eV": -1.5}, "H 1s": {"electrons_per_atom": 0.7, "centre_eV": -6.37, "lower_mark_eV": -10.6, "upper_mark_eV": -3.4}, "O 2p": {"electrons_per_atom": 4.6, "centre_eV": -3.74, "lower_mark_eV": -7.0, "upper_mark_eV": -1.3}, "N 2p": {"electrons_per_atom": 3.6, "centre_eV": -5.32, "lower_mark_eV": -10.8, "upper_mark_eV": -1.0}, "S 3p": {"electrons_per_atom": 4.0, "centre_eV": -2.61, "lower_mark_eV": -6.5, "upper_mark_eV": -0.3}}, "shares_within_0.3_eV_of_the_valence_band_top_percent": {"S 3p": 50, "C 2p": 42, "O 2p": 4, "N 2p": 3, "the rest": 1}, "shares_within_0.3_eV_of_the_conduction_band_bottom_percent": {"C 2p": 67, "S 3p": 13, "O 2p": 10, "N 2p": 6, "the rest": 3}, "shares_of_the_highest_filled_state_percent": {"S 3p": 65, "C 2p": 30, "N 2p": 3, "O 2p": 1, "the rest": 1}, "shares_of_the_lowest_empty_state_percent": {"C 2p": 65, "S 3p": 13, "O 2p": 10, "N 2p": 7, "the rest": 5}}, "structure": {"cell": {"a": 3.769, "b": 10.9, "c": 11.142, "alpha": 77.62, "beta": 88.92, "gamma": 83.59}, "sites": [["C", "2i", 0.0069, 0.3952, 0.2771], ["C", "2i", 0.0204, 0.1816, 0.3908], ["C", "2i", 0.0193, 0.6126, 0.1547], ["C", "2i", 0.1058, 0.266, 0.2853], ["C", "2i", 0.1004, 0.4865, 0.1707], ["C", "2i", 0.1422, 0.7006, 0.0467], ["C", "2i", 0.1592, 0.7718, 0.5156], ["C", "2i", 0.1721, 0.1588, 0.8468], ["C", "2i", 0.2493, 0.6416, 0.5319], ["H", "2i", 0.0839, 0.8963, 0.9834], ["H", "2i", 0.0951, 0.081, 0.3994], ["H", "2i", 0.2303, 0.8339, 0.4309], ["H", "2i", 0.2506, 0.2349, 0.2103], ["H", "2i", 0.2566, 0.4526, 0.0992], ["H", "2i", 0.3902, 0.6021, 0.4606], ["O", "2i", 0.3327, 0.6749, 0.964], ["N", "2i", 0.014, 0.8236, 0.0521], ["N", "2i", 0.1707, 0.5596, 0.6326], ["S", "2i", 0.219, 0.3037, 0.747], ["S", "2i", 0.3327, 0.0215, 0.8165]], "relaxed_in": "r²SCAN+rVV10", "starting_structure": "a measured one from the Crystallography Open Database"}, "ground_state": {"method": "r²SCAN+rVV10", "program": "our DFT code", "energy_above_hull_meV_per_atom": 231, "magnetic_order": "none"}, "notes_on_the_results": {"notes": ["What a shell has below the lowest energy that is counted, as in the 2s bands of N, O and F, is left out, so its count can be short. That limit may run through a band here, so the marks and centres of C 2p, H 1s and N 2p may depend on it.", "The remaining notes are on the crystal's structure and ground state.", "Its volume ends 6% smaller than in the measured structure from which it began. The calculation leaves out thermal and zero-point expansion.", "In our tests on crystals of molecules, so narrow a gap in r²SCAN+rVV10 was typically 25 to 40% narrower than HSE06's, which may itself be too narrow."]}, "run_times": {"this_property": ["Our DFT code, r²SCAN+rVV10 single point with density of states (40 atoms, 63 k-points, 450-point k-mesh for the density of states): 87 s on 16 vCPUs (AMD EPYC)."]}}